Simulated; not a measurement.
{"formula": "Mg4PdIn3", "space_group": "P4/mmm", "property": "plasma frequency and Fermi velocity", "method": {"name": "r²SCAN", "program": "The DFT code and BoltzTraP2 26.3.1", "known_error": "In our tests on 28 metals, its plasma frequencies missed the measured ones by 13% in the median and were mostly too high, most of all in the magnets Fe and FeSn, at 1.7 and 2.6 times the measured."}, "notes": ["BoltzTraP2 interpolated the bands from 1995 irreducible k-points. The sums over the Fermi surface are at 300 K, without spin–orbit coupling. The plasma frequency is Drude's, unscreened. All electrons are taken to have one mean free path λ, which isn't calculated. Correlations that make electrons heavier are left out."], "structure": {"cell": {"a": 3.206, "c": 16.223}, "sites": [["Mg", "2g", 0, 0, 0.0946], ["Mg", "2g", 0, 0, 0.364], ["Pd", "1c", 0.5, 0.5, 0], ["In", "1d", 0.5, 0.5, 0.5], ["In", "2h", 0.5, 0.5, 0.2303]], "relaxed_in": "r²SCAN", "starting_structure": "a calculated one from the Alexandria database"}, "values": {"plasma_frequency_eV": 7.47, "rms_fermi_velocity_1e5_m_per_s": 11.3, "resistivity_times_mean_free_path_1e-16_ohm_m2": 10.8, "lowest_plasma_frequency_eV": 6.42, "highest_plasma_frequency_eV": 7.95, "resistivity_times_mean_free_path_along_best_axis_1e-16_ohm_m2": 9.84, "resistivity_times_mean_free_path_along_worst_axis_1e-16_ohm_m2": 13.4}, "ground_state": {"method": "r²SCAN", "program": "dft", "energy_above_hull_meV_per_atom": 12, "magnetic_order": "none"}, "notes_on_the_results": {"notes": ["The plasma frequency is 7.95 eV in the ab plane and 6.42 along c, with a root mean square of 7.47. On their own k-mesh, these sums have 0.35 states per eV and atom at the Fermi level.", "The resistivity times λ is 9.84 × 10⁻¹⁶ Ω m² in the ab plane and 13.4 along c, with a harmonic mean of 10.8."]}, "run_times": {"this_property": ["r²SCAN single point with band energies, 2 runs (8 atoms, 288 k-points): 17 s (bands at 57 k-points) and 21 s (bands at 132 k-points) on 4 vCPUs (AMD EPYC).", "r²SCAN single point with band energies, 7 runs (8 atoms, 288 k-points): from 10 s (bands at 320 k-points) to 33 s (bands at 1,995 k-points) on 16 vCPUs (AMD EPYC), summing to 1.9 min.", "BoltzTraP2, band interpolation and Boltzmann transport, 5 runs (8 atoms, 6 bands): from 13 s (132 irreducible k-points) to 45 s (1,995 irreducible k-points) on 4 vCPUs (AMD EPYC), summing to 1.7 min.", "Together these used 40 vCPU-minutes."]}}